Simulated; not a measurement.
{"formula": "Au2GeBr6", "space_group": "C2/c", "property": "orbital make-up of the electronic states", "method": {"name": "r²SCAN+rVV10, with Löwdin's projections of the states", "program": "our DFT code", "known_error": "In our tests on 61 crystals, our DFT code and VASP agreed within 0.05 eV on a centre and 1 point on a share nine times in ten, but another choice of orbitals often changes a share by 10 to 60% of itself, and typically moves a centre by 0.1 eV, or by 0.3 for an early metal's d and 0.7 for a metal's p."}, "notes": ["Our DFT code projects the states on free atoms' orbitals, made orthogonal by Löwdin's method, and our own script averages over energy, so counts and shares are approximate.", "A shell's centre is the mean energy of the middle 80% of its filled states, over all its element's atoms, and its marks are the means around their 10% and 90% points. Its count includes its share of the bonds, so a formally empty shell has one too.", "Energies are from the valence-band top, and states are counted down to −12 eV, or −17 for Ge 4s, Ge 4p and Br 4p. A shell may have gaps between its marks, so its centre is a mean and needn't be a level. Weight in a distant band can pull a mark far out, and the centre too.", "The shares of the highest filled and the lowest empty state are means over any states that are degenerate with them. Those within 0.3 eV can differ, since a flatter band nearby can outweigh that state.", "The rest of the states lies in shells that aren't named, such as most elements' outer s, or in no orbital, as between the atoms. Most metals' empty p shells aren't projected on, so their neighbours' counts and shares take in part of that weight.", "These states are calculated without spin–orbit coupling, which would split Au 5d and Br 4p.", "The remaining notes are on the crystal's structure and ground state.", "In our tests on compounds of Rh, Ir, Pd, Pt or Au with oxygen or a halogen, the gap in r²SCAN+rVV10 was typically 30 to 50% narrower than HSE06's, which may itself be too wide."], "structure": {"cell": {"a": 11.796, "b": 19.686, "c": 5.698, "beta": 94.36}, "sites": [["Au", "8f", 0.1264, 0, 0.267], ["Ge", "4e", 0, 0.6425, 0.25], ["Br", "8f", 0.1064, 0.2888, 0.5303], ["Br", "8f", 0.1187, 0.4243, 0.9876], ["Br", "8f", 0.1316, 0.102, 0.518]], "relaxed_in": "r²SCAN+rVV10", "starting_structure": "a calculated one from the Alexandria database"}, "values": {"filled_shells": {"Au 5d": {"electrons_per_atom": 9.7, "centre_eV": -3.06, "lower_mark_eV": -5.0, "upper_mark_eV": -1.4}, "Ge 4s": {"electrons_per_atom": 1.2, "centre_eV": -10.95, "lower_mark_eV": -16.5, "upper_mark_eV": -8.9}, "Ge 4p": {"electrons_per_atom": 2.0, "centre_eV": null, "lower_mark_eV": null, "upper_mark_eV": -4.3}, "Br 4p": {"electrons_per_atom": 5.3, "centre_eV": -3.12, "lower_mark_eV": -5.5, "upper_mark_eV": -1.6}}, "shares_within_0.3_eV_of_the_valence_band_top_percent": {"Au 5d": 58, "Br 4p": 37, "the rest": 5}, "shares_within_0.3_eV_of_the_conduction_band_bottom_percent": {"Br 4p": 55, "Ge 4s": 35, "Au 5d": 2, "the rest": 8}, "shares_of_the_highest_filled_state_percent": {"Au 5d": 56, "Br 4p": 40, "the rest": 3}, "shares_of_the_lowest_empty_state_percent": {"Br 4p": 53, "Ge 4s": 34, "Au 5d": 3, "the rest": 11}}, "ground_state": {"method": "r²SCAN+rVV10", "program": "our DFT code", "energy_above_hull_meV_per_atom": 61, "magnetic_order": "none"}, "notes_on_the_results": {"notes": ["Part of Ge 4p lies far down, among the s bands, which pull its lower mark down to −15.5 eV, and can pull its centre too, which comes out at −7.52 eV, so neither is given as a value."]}, "run_times": {"this_property": ["Our DFT code, r²SCAN+rVV10 single point with density of states (18 atoms, 45 k-points, 360-point k-mesh for the density of states): 55 s on 16 vCPUs (Intel Xeon)."]}}